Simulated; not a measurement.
{"formula": "Ge7Si25", "space_group": "P1", "property": "elastic stiffness", "method": {"name": "r²SCAN, from the stresses under strains of about 1% with the atoms relaxed, at 0 K", "program": "dft", "known_error": "In our tests of r²SCAN on semiconductors and insulators without moments, the bulk modulus was typically 6% from the measured one (167 crystals), and the shear modulus 4%, mostly too high (57)."}, "notes": ["The constants are the independent ones, in Voigt's notation, with x along a and y in the plane of a and b.", "The first three moduli are a polycrystal's, as Hill's means of Reuss's and Voigt's bounds, and they give the sound speeds and the Debye temperature. The hydrostatic bulk modulus is a single crystal's, in the limit of zero pressure. The minimum conductivity is Cahill's estimate of what vibrations alone would carry in the same solid fully disordered, at high temperature, and isn't the crystal's.", "An elastically stable crystal can still have unstable vibrations."], "structure": {"cell": {"a": 7.762, "b": 8.677, "c": 11.642, "alpha": 107.35, "beta": 90.01, "gamma": 116.57}, "sites": [["Ge", "1a", 0, 0, 0], ["Ge", "1a", 0.0375, 0.5658, 0.1286], ["Ge", "1a", 0.309, 0.1231, 0.747], ["Ge", "1a", 0.4374, 0.3738, 0.2505], ["Ge", "1a", 0.5945, 0.1821, 0.875], ["Ge", "1a", 0.6874, 0.8759, 0.2529], ["Ge", "1a", 0.7506, 0.5036, 0], ["Si", "1a", 0.0639, 0.6243, 0.7502], ["Si", "1a", 0.0932, 0.19, 0.8745], ["Si", "1a", 0.1254, 0.2509, 0.5012], ["Si", "1a", 0.1536, 0.8068, 0.6235], ["Si", "1a", 0.1919, 0.8805, 0.2548], ["Si", "1a", 0.2166, 0.4372, 0.377], ["Si", "1a", 0.2522, 0.4998, 0.9981], ["Si", "1a", 0.2821, 0.0585, 0.1259], ["Si", "1a", 0.3451, 0.687, 0.8748], ["Si", "1a", 0.3745, 0.7493, 0.5008], ["Si", "1a", 0.4083, 0.3161, 0.6234], ["Si", "1a", 0.4684, 0.9411, 0.38], ["Si", "1a", 0.499, 0.9956, 0.0025], ["Si", "1a", 0.5281, 0.5622, 0.1241], ["Si", "1a", 0.5626, 0.6259, 0.7488], ["Si", "1a", 0.6278, 0.2527, 0.5021], ["Si", "1a", 0.657, 0.8115, 0.6237], ["Si", "1a", 0.7219, 0.4376, 0.3766], ["Si", "1a", 0.7805, 0.0645, 0.1269], ["Si", "1a", 0.815, 0.1227, 0.7478], ["Si", "1a", 0.8432, 0.6866, 0.8707], ["Si", "1a", 0.8755, 0.748, 0.5001], ["Si", "1a", 0.9077, 0.3129, 0.6261], ["Si", "1a", 0.9374, 0.3735, 0.2525], ["Si", "1a", 0.9726, 0.9389, 0.3784]], "relaxed_in": "r²SCAN", "starting_structure": "a calculated one from the Open Quantum Materials Database"}, "values": {"bulk_modulus_GPa": 91.5, "shear_modulus_GPa": 66.4, "young_modulus_GPa": 160, "poisson_ratio": 0.21, "elastically_stable": true, "elastic_constants_GPa": {"C11": 188, "C12": 29.2, "C13": 57.6, "C22": 188, "C23": 57.6, "C33": 159, "C44": 79.2, "C55": 79.3, "C66": 50.9, "C14": 0.0, "C15": -0.1, "C16": 0.1, "C24": 0.0, "C25": -0.1, "C26": 0.0, "C34": 0.0, "C35": -0.1, "C36": 0.1, "C45": 0.0, "C46": 0.0, "C56": 0.0}, "density_g_per_cm3": 3.04, "hydrostatic_bulk_modulus_GPa": 91.5, "bulk_modulus_bounds_GPa": [91.5, 91.5], "shear_modulus_bounds_GPa": [64.8, 67.9], "universal_anisotropy_index": 0.24, "bulk_over_shear_modulus": 1.38, "young_moduli_along_x_y_z_GPa": [166, 167, 129], "linear_compressibilities_along_x_y_z_per_TPa": [3.65, 3.64, 3.64], "longitudinal_sound_speed_km_per_s": 7.7, "transverse_sound_speed_km_per_s": 4.67, "mean_sound_speed_km_per_s": 5.16, "debye_temperature_K": 560, "minimum_lattice_thermal_conductivity_W_per_m_K": 1.3}, "ground_state": {"method": "r²SCAN", "program": "dft", "energy_above_hull_meV_per_atom": 6, "magnetic_order": "none"}, "notes_on_the_results": {"notes": ["The remaining notes are on the crystal's structure and ground state.", "At its size, the gap in r²SCAN is typically 20 to 40% too narrow, by our tests, and can be under half the real one."]}, "run_times": {"this_property": ["r²SCAN relaxation in a fixed cell for the elastic constants, 12 runs (32 atoms, 90 k-points): from 71 s (3 steps) to 2.0 min (4 steps) on 16 vCPUs (AMD EPYC), summing to 19 min."]}}